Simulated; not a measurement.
{"formula": "C15H18O2", "space_group": "P-1", "property": "electric field gradients and quadrupole couplings", "method": {"name": "r²SCAN+rVV10", "program": "dft", "known_error": "In our tests on 74 crystals, 83 quadrupole couplings of various elements lay typically 10% from the measured ones, and within 25% four times in five, though small ones can be far off."}, "notes": ["The gradients are for atoms at rest. Vzz is the tensor's principal value of largest size. A coupling is the size of eQVzz/h, for the isotope's tabulated quadrupole moment Q (Stone, IAEA, INDC(NDS)-0833, 2021). A site's number counts its element's sites in the structure's order.", "Our tests had no ²H. Where water or a CH₃, NH₃ or NH₄ group turns, a measured coupling is an average, and can be far smaller.", "The remaining notes are on the crystal's structure and ground state.", "In a crystal of molecules, the gap in r²SCAN+rVV10 was typically 35 to 45% narrower than by G₀W₀ in our tests."], "caution": "Some of these results are doubtful; see the notes after them.", "values": {"sites": {"C1": {"Vzz_1e21_V_per_m2": 2.54, "asymmetry": 0.47}, "C2": {"Vzz_1e21_V_per_m2": 3.62, "asymmetry": 0.27}, "C3": {"Vzz_1e21_V_per_m2": 3.05, "asymmetry": 0.12}, "C4": {"Vzz_1e21_V_per_m2": -0.87, "asymmetry": 0.79}, "C5": {"Vzz_1e21_V_per_m2": 2.66, "asymmetry": 0.59}, "C6": {"Vzz_1e21_V_per_m2": 0.72, "asymmetry": 0.72}, "C7": {"Vzz_1e21_V_per_m2": 2.12, "asymmetry": 0.85}, "C8": {"Vzz_1e21_V_per_m2": 2.88, "asymmetry": 0.15}, "C9": {"Vzz_1e21_V_per_m2": -0.31, "asymmetry": 0.65}, "C10": {"Vzz_1e21_V_per_m2": 3.12, "asymmetry": 0.08}, "C11": {"Vzz_1e21_V_per_m2": 2.81, "asymmetry": 0.18}, "C12": {"Vzz_1e21_V_per_m2": 3.72, "asymmetry": 0.88}, "C13": {"Vzz_1e21_V_per_m2": 2.8, "asymmetry": 0.24}, "C14": {"Vzz_1e21_V_per_m2": 3.0, "asymmetry": 0.12}, "C15": {"Vzz_1e21_V_per_m2": 0.44, "asymmetry": 0.46}, "H1": {"Vzz_1e21_V_per_m2": 2.74, "asymmetry": 0.02, "isotope": "2H", "quadrupole_coupling_size_MHz": 0.189, "highest_NQR_line_MHz": 0.143}, "H2": {"Vzz_1e21_V_per_m2": 2.73, "asymmetry": 0.03, "isotope": "2H", "quadrupole_coupling_size_MHz": 0.189, "highest_NQR_line_MHz": 0.143}, "H3": {"Vzz_1e21_V_per_m2": 2.74, "asymmetry": 0.03, "isotope": "2H", "quadrupole_coupling_size_MHz": 0.19, "highest_NQR_line_MHz": 0.144}, "H4": {"Vzz_1e21_V_per_m2": 2.78, "asymmetry": 0.04, "isotope": "2H", "quadrupole_coupling_size_MHz": 0.192, "highest_NQR_line_MHz": 0.146}, "H5": {"Vzz_1e21_V_per_m2": 2.88, "asymmetry": 0.06, "isotope": "2H", "quadrupole_coupling_size_MHz": 0.199, "highest_NQR_line_MHz": 0.152}, "H6": {"Vzz_1e21_V_per_m2": 2.73, "asymmetry": 0.03, "isotope": "2H", "quadrupole_coupling_size_MHz": 0.189, "highest_NQR_line_MHz": 0.143}, "H7": {"Vzz_1e21_V_per_m2": 2.74, "asymmetry": 0.04, "isotope": "2H", "quadrupole_coupling_size_MHz": 0.19, "highest_NQR_line_MHz": 0.144}, "H8": {"Vzz_1e21_V_per_m2": 2.84, "asymmetry": 0.06, "isotope": "2H", "quadrupole_coupling_size_MHz": 0.196, "highest_NQR_line_MHz": 0.15}, "H9": {"Vzz_1e21_V_per_m2": 2.68, "asymmetry": 0.02, "isotope": "2H", "quadrupole_coupling_size_MHz": 0.185, "highest_NQR_line_MHz": 0.14}, "H10": {"Vzz_1e21_V_per_m2": 2.9, "asymmetry": 0.07, "isotope": "2H", "quadrupole_coupling_size_MHz": 0.2, "highest_NQR_line_MHz": 0.154}, "H11": {"Vzz_1e21_V_per_m2": 2.81, "asymmetry": 0.02, "isotope": "2H", "quadrupole_coupling_size_MHz": 0.194, "highest_NQR_line_MHz": 0.147}, "H12": {"Vzz_1e21_V_per_m2": 2.88, "asymmetry": 0.07, "isotope": "2H", "quadrupole_coupling_size_MHz": 0.199, "highest_NQR_line_MHz": 0.152}, "H13": {"Vzz_1e21_V_per_m2": 2.93, "asymmetry": 0.06, "isotope": "2H", "quadrupole_coupling_size_MHz": 0.203, "highest_NQR_line_MHz": 0.155}, "H14": {"Vzz_1e21_V_per_m2": 2.94, "asymmetry": 0.06, "isotope": "2H", "quadrupole_coupling_size_MHz": 0.203, "highest_NQR_line_MHz": 0.155}, "H15": {"Vzz_1e21_V_per_m2": 2.8, "asymmetry": 0.02, "isotope": "2H", "quadrupole_coupling_size_MHz": 0.193, "highest_NQR_line_MHz": 0.146}, "H16": {"Vzz_1e21_V_per_m2": 2.33, "asymmetry": 0.16, "isotope": "2H", "quadrupole_coupling_size_MHz": 0.161, "highest_NQR_line_MHz": 0.127}, "H17": {"Vzz_1e21_V_per_m2": 2.9, "asymmetry": 0.06, "isotope": "2H", "quadrupole_coupling_size_MHz": 0.2, "highest_NQR_line_MHz": 0.153}, "H18": {"Vzz_1e21_V_per_m2": 2.78, "asymmetry": 0.02, "isotope": "2H", "quadrupole_coupling_size_MHz": 0.192, "highest_NQR_line_MHz": 0.146}, "O1": {"Vzz_1e21_V_per_m2": 12.7, "asymmetry": 0.21, "Vzz_axis": "at 46° to the line to its nearest atom, an H", "isotope": "17O", "quadrupole_coupling_size_MHz": 7.84, "highest_NQR_line_MHz": 2.33}, "O2": {"Vzz_1e21_V_per_m2": -13.3, "asymmetry": 0.36, "Vzz_axis": "at 87° to its shortest bond (to C)", "isotope": "17O", "quadrupole_coupling_size_MHz": 8.26, "highest_NQR_line_MHz": 2.42}}}, "structure": {"cell": {"a": 5.425, "b": 11.327, "c": 11.327, "alpha": 113.61, "beta": 99.44, "gamma": 88.62}, "sites": [["C", "2i", 0.0177, 0.1902, 0.1231], ["C", "2i", 0.0481, 0.8576, 0.686], ["C", "2i", 0.091, 0.2134, 0.9277], ["C", "2i", 0.0941, 0.6727, 0.4716], ["C", "2i", 0.0981, 0.2113, 0.2617], ["C", "2i", 0.0946, 0.3462, 0.6517], ["C", "2i", 0.1297, 0.8094, 0.5702], ["C", "2i", 0.1706, 0.2298, 0.0561], ["C", "2i", 0.1252, 0.4873, 0.7468], ["C", "2i", 0.1438, 0.8439, 0.1381], ["C", "2i", 0.2171, 0.868, 0.9445], ["C", "2i", 0.2829, 0.8958, 0.539], ["C", "2i", 0.298, 0.2876, 0.3379], ["C", "2i", 0.2962, 0.8854, 0.0738], ["C", "2i", 0.3046, 0.5095, 0.8725], ["H", "2i", -0.0582, 0.5227, 0.7698], ["H", "2i", 0.0353, 0.6118, 0.5172], ["H", "2i", 0.0302, 0.288, 0.6989], ["H", "2i", 0.1014, 0.9574, 0.7499], ["H", "2i", 0.2146, 0.2436, 0.8779], ["H", "2i", 0.1889, 0.545, 0.6985], ["H", "2i", 0.2737, 0.6397, 0.4411], ["H", "2i", 0.2056, 0.8568, 0.2387], ["H", "2i", 0.2759, 0.3103, 0.6257], ["H", "2i", 0.3554, 0.273, 0.104], ["H", "2i", 0.2351, 0.4593, 0.926], ["H", "2i", 0.3418, 0.8983, 0.8952], ["H", "2i", 0.3548, 0.2967, 0.4373], ["H", "2i", 0.4118, 0.3399, 0.3031], ["H", "2i", 0.3283, 0.6117, 0.9376], ["H", "2i", 0.4091, 0.0672, 0.5876], ["H", "2i", 0.479, 0.9302, 0.1243], ["H", "2i", 0.5111, 0.5265, 0.1476], ["O", "2i", 0.2904, 0.0197, 0.6154], ["O", "2i", 0.3988, 0.8523, 0.4462]], "relaxed_in": "r²SCAN+rVV10", "starting_structure": "a measured one from the Crystallography Open Database"}, "ground_state": {"method": "r²SCAN+rVV10", "program": "dft", "energy_above_hull_meV_per_atom": 145, "magnetic_order": "none"}, "notes_on_the_results": {"notes": ["By Löwdin's projections, O1's p orbital along the axis of Vzz holds 1.36 electrons, and the two across it 1.73 each on average; O2's p orbital along the axis of Vzz holds 1.81 electrons, and the two across it 1.49 each on average. These counts move charge from anions to cations, so they compare only between sites with like neighbours, and to about 0.03 electron. In our tests such counts followed large changes of a gradient, but not always those of about 10%.", "Where the asymmetry is near 1, Vzz's sign and axis say little.", "The remaining notes are on the crystal's structure and ground state.", "The crystal's relaxation moved far from the starting structure.", "Its volume ends 8% smaller than in the measured structure from which it began. The calculation leaves out thermal and zero-point expansion."]}, "run_times": {"this_property": ["r²SCAN+rVV10 single point with electric field gradients (70 atoms, 72 k-points): 24 s on 16 vCPUs (AMD EPYC).", "r²SCAN+rVV10 single point (70 atoms, 72 k-points): 38 s on 16 vCPUs (AMD EPYC).", "Together these used 17 vCPU-minutes."]}}